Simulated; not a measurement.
{"reaction": "Ge(NEt2)4 → Ge(NHEt)(NEt2)3 + C2H4", "what": "Loss of an alkene from NEt2 in tetrakis(diethylamino)germane, in the gas", "ligands": {"NEt2": "diethylamido", "NHEt": "ethylamido"}, "about": "Each species is calculated as one uncharged molecule in vacuum, in its lowest form found, whatever its form in a real solid, liquid or vapour. Molecules are chosen to fill series, and some have never been made.", "series": ["Loss of an alkene from NEt2 in M(NEt2)4, in the gas", "Loss of an alkene from X in GeX4, in the gas", "Loss of an alkene from NEt2 in Ge(NEt2)Z3, in the gas"], "method": {"program": "The DFT code, in Gaussian basis sets, with all electrons and scalar relativity (X2C).", "structures": "Shapes, conformers and spins were searched with the learned potential OrbMol-v2. The lowest few of each spin were then relaxed in PBE0-D3(BJ), which also gave the harmonic vibrations. That used x2c-TZVPPall on C and H, and the energies' basis on other atoms.", "energies": "Single points on those structures, each with a search for lower electronic states, in x2c-TZVPPall (quadruple zeta from K on) with added diffuse functions, and with no counterpoise correction. Open shells are unrestricted, and so is a singlet where that lowers it. Each species has the spin that is lowest in ωB97M-V, which is the main method. ωB97M(2) is a double hybrid.", "thermal_terms": "An ideal gas at 1 bar, of rigid rotors with PBE0-D3(BJ)'s unscaled harmonic vibrations. The entropy of modes under about 100 cm⁻¹ is damped by Grimme's formula. Only one conformer counts, so entropies and free energies of floppy molecules are rough. All the methods share these terms, and the spin–orbit shift.", "charges_and_bond_orders": "Intrinsic charges and spin populations come from the DFT code's own form of intrinsic atomic orbitals, and bond orders are Wiberg–Mayer indices in similar orbitals.", "spin_orbit_coupling": "Only degenerate radicals' first-order lowering is counted, from their PBE0 orbitals, or for a free atom from the DFT code's built-in PBE atom."}, "check_against_measurements": "This kind of step is unchecked, as the check had no such case. On 16 measured enthalpies of reductive elimination (of H2, CH4, SiH4 or a halogen, mostly from groups 13 and 14), ωB97M-V is off by a mean of 11 kJ/mol (3.7%), and passes the marks that were set beforehand.", "check_of_the_search": "Of 139 random reactions that were searched again, with 2.5 times the effort and other random starts, 0 of 263 species and 2 of 32 saddles came out over 4 kJ/mol lower. The largest fall in a barrier was 41 kJ/mol (13%). The reaction enthalpies moved by a mean of 0.1 kJ/mol (0.04%). That leaves out 1 whose repeat hadn't ended.", "products_less_reactants": {"enthalpy_at_298_K_kJ_per_mol": {"ωB97M-V": 74.3, "PBE0-D3(BJ)": 84.5, "r²SCAN-D4": 74.5, "ωB97M(2)": 73.7}, "agreement": "The 4 values agree on its sign. They span 11 kJ/mol, or 14% of ωB97M-V's.", "its_parts_kJ_per_mol": {"ωB97M-V electronic energy": 84.9, "spin–orbit shift": 0.0, "PBE0-D3(BJ) zero-point energy": -14.8, "heating to 298 K": 4.2}, "PBE0-D3(BJ)_entropy_at_298_K_J_per_mol_K": 181, "ωB97M-V_Gibbs_energy_at_1_bar_kJ_per_mol": {"298 K": 20, "500 K": -16, "700 K": -52}, "D3(BJ)_dispersion's_part_of_PBE0's_value_kJ_per_mol": 23.8}, "barrier": {"path": "One step, in the reactant's spin, in which a hydrogen moves from the alkyl group's second carbon to the ligand's donor atom, whose bond to that group breaks. No other mechanism was searched, and one may be faster.", "search": "It's the lowest found in 48 tries with the learned potential OrbMol-v2, refined in PBE0-D3(BJ). Only the potential's own saddle, which lies close by, was followed downhill to both sides.", "check_against_measurements": "This kind of step is unchecked, as the check had no such case. A check on 9 measured activation energies (of β-hydride elimination from alkyls of B, Al and Ga, and of the decay of SiH4, Si2H6 and GeH4) missed its marks, as only 5 gave a saddle in PBE0. With ωB97M-V added for such saddles, 9 of the same cases give one, and ωB97M-V is off by a mean of 10 kJ/mol (6.3%), and most on Si2H6, whose saddle lies under its products. Its changes between like molecules are 83% off, and too few are clear for a verdict.", "from_the_separate_reactants_to_the_saddle_without_tunnelling": {"enthalpy_at_298_K_kJ_per_mol": {"ωB97M-V": 268.7, "PBE0-D3(BJ)": 263.5, "r²SCAN-D4": 258.6, "ωB97M(2)": 270.0}, "agreement": "The 4 values agree on its sign. They span 11 kJ/mol, or 4% of ωB97M-V's.", "its_parts_kJ_per_mol": {"ωB97M-V electronic energy": 283.8, "spin–orbit shift": 0.0, "PBE0-D3(BJ) zero-point energy": -14.6, "heating to 298 K": -0.5}, "PBE0-D3(BJ)_entropy_at_298_K_J_per_mol_K": -4, "ωB97M-V_Gibbs_energy_at_1_bar_kJ_per_mol": {"298 K": 270, "500 K": 271, "700 K": 271}, "D3(BJ)_dispersion's_part_of_PBE0's_value_kJ_per_mol": -3.1}, "saddle_in_PBE0-D3(BJ)": {"imaginary_wavenumber_cm⁻¹": 919, "breaking": [{"bond": "C–H", "length_Å": 1.732, "order": 0.28}, {"bond": "N–C", "length_Å": 1.556, "order": 0.85}], "forming": [{"bond": "N–H", "length_Å": 1.137, "order": 0.58}], "moving_hydrogen's_intrinsic_charge_e": 0.28, "centre's_intrinsic_charge_e": 1.29, "atoms_Å": "Ge 0.000 0.000 0.000; C 2.386 2.243 -1.761; C 0.917 2.025 -1.923; N 0.794 0.495 -1.673; C 0.433 -0.310 -2.855; C 1.545 -0.351 -3.886; H 2.651 2.892 -0.926; H 2.885 2.580 -2.671; H 1.918 0.590 -1.540; H 0.509 2.197 -2.922; H 0.264 2.527 -1.206; H -0.476 0.103 -3.296; H 0.190 -1.319 -2.518; H 1.814 0.647 -4.231; H 2.445 -0.807 -3.472; H 1.222 -0.939 -4.747; C 3.307 0.798 1.609; C 1.974 0.195 2.022; N 0.806 0.800 1.407; C 0.629 2.225 1.623; C 0.414 2.585 3.082; H 3.418 1.821 1.976; H 3.406 0.831 0.521; H 4.128 0.212 2.028; H 1.872 0.244 3.113; H 1.963 -0.868 1.779; H 1.480 2.793 1.226; H -0.243 2.542 1.048; H 1.288 2.352 3.692; H -0.440 2.043 3.495; H 0.223 3.655 3.181; C 1.398 -3.632 -1.194; C 1.482 -2.424 -0.274; N 0.194 -1.815 0.003; C -0.722 -2.585 0.824; C -0.333 -2.714 2.289; H 0.816 -4.440 -0.749; H 2.399 -4.021 -1.394; H 0.936 -3.371 -2.147; H 2.129 -1.672 -0.735; H 1.996 -2.722 0.650; H -0.839 -3.583 0.387; H -1.708 -2.118 0.753; H 0.635 -3.204 2.409; H -1.072 -3.308 2.830; H -0.271 -1.731 2.762; C -3.165 1.855 1.588; C -2.453 0.550 1.272; N -1.720 0.576 0.018; C -2.522 0.557 -1.188; C -3.066 -0.810 -1.578; H -2.455 2.680 1.648; H -3.684 1.778 2.546; H -3.911 2.107 0.832; H -1.742 0.336 2.074; H -3.185 -0.271 1.284; H -3.353 1.259 -1.063; H -1.927 0.965 -2.008; H -3.668 -0.743 -2.487; H -2.252 -1.515 -1.757; H -3.701 -1.224 -0.792"}}, "rates": {"method": "Transition-state theory for this one path, with no tunnelling or recrossing. It's capped where the step or its reverse would outrun the collisions of hard spheres 5 Å across. It's the forward rate alone, in the high-pressure limit, so a small molecule at a reactor's pressure can be far slower, and a surface far faster. The rates aren't checked against measurements, and an error of 10 kJ/mol changes one 8-fold at 300 °C. The methods share their entropies, whose error can be tenfold too, and isn't in the spread.", "200 °C": {"log10_of_the_rate_per_s": {"ωB97M-V": -16.9, "PBE0-D3(BJ)": -16.3, "r²SCAN-D4": -15.7, "ωB97M(2)": -17.0}, "spread_across_methods_in_powers_of_ten": 1.3, "in_ωB97M-V": {"set_by": "the saddle", "ΔH_kJ_per_mol": 269, "log10_of_the_prefactor_of_exp(−ΔH/RT)_per_s": 12.8}}, "300 °C": {"log10_of_the_rate_per_s": {"ωB97M-V": -11.6, "PBE0-D3(BJ)": -11.1, "r²SCAN-D4": -10.7, "ωB97M(2)": -11.7}, "spread_across_methods_in_powers_of_ten": 1.0, "in_ωB97M-V": {"set_by": "the saddle", "ΔH_kJ_per_mol": 269, "log10_of_the_prefactor_of_exp(−ΔH/RT)_per_s": 12.9}}, "400 °C": {"log10_of_the_rate_per_s": {"ωB97M-V": -7.9, "PBE0-D3(BJ)": -7.5, "r²SCAN-D4": -7.1, "ωB97M(2)": -8.0}, "spread_across_methods_in_powers_of_ten": 0.9, "in_ωB97M-V": {"set_by": "the saddle", "ΔH_kJ_per_mol": 269, "log10_of_the_prefactor_of_exp(−ΔH/RT)_per_s": 13.0}}}, "species": [{"species": "Ge(NEt2)4", "name": "tetrakis(diethylamino)germane", "formula": "C16H40GeN4", "spin": "singlet", "starts_relaxed": {"by the learned potential": 56, "by DFT, until clearly higher": 2}, "in_PBE0-D3(BJ)": {"bonds_to_the_centre": [{"ligand": "NEt2", "count": 4, "distances_Å": {"Ge–N": 1.83}, "bond_order": 0.82, "relaxed_force_constant_N_per_m": 334, "ligand's_intrinsic_charge_e": -0.33}], "angles_degrees": {"N–Ge–N": [105, 111, 112, 114]}, "centre's_charge_e": {"intrinsic": 1.3, "Bader": 2.22}, "dipole_moment_D": 0.34, "highest_filled_level_eV": -5.85, "orbital_gap_eV": 5.64, "zero_point_energy_kJ_per_mol": 1464.8, "entropy_at_298_K_J_per_mol_K": 774, "strongest_harmonic_infrared_bands_[cm⁻¹,km/mol]": [[1051, 254], [1246, 144], [2948, 162], [3046, 242], [3121, 301]], "atoms_Å": "Ge 0.000 0.000 0.000; C 2.419 2.347 -1.732; C 0.959 1.934 -1.831; N 0.712 0.522 -1.603; C 0.476 -0.271 -2.791; C 1.712 -0.493 -3.647; H 2.802 2.162 -0.728; H 2.533 3.413 -1.948; H 3.039 1.787 -2.433; H 0.572 2.201 -2.823; H 0.378 2.537 -1.125; H -0.305 0.195 -3.415; H 0.081 -1.239 -2.477; H 2.099 0.446 -4.045; H 2.506 -0.965 -3.063; H 1.477 -1.140 -4.496; C 3.294 0.525 1.554; C 1.921 0.140 2.085; N 0.796 0.787 1.444; C 0.645 2.210 1.670; C 0.398 2.578 3.124; H 3.480 1.597 1.653; H 3.390 0.263 0.499; H 4.078 0.003 2.108; H 1.884 0.337 3.163; H 1.788 -0.938 1.982; H 1.513 2.779 1.303; H -0.209 2.548 1.078; H 1.252 2.339 3.760; H -0.473 2.049 3.516; H 0.216 3.651 3.213; C 1.370 -3.615 -1.214; C 1.451 -2.437 -0.255; N 0.172 -1.817 0.022; C -0.782 -2.595 0.784; C -0.453 -2.759 2.262; H 0.771 -4.431 -0.806; H 2.369 -4.010 -1.410; H 0.928 -3.315 -2.165; H 2.104 -1.674 -0.688; H 1.949 -2.770 0.668; H -0.890 -3.583 0.324; H -1.759 -2.115 0.687; H 0.513 -3.247 2.408; H -1.210 -3.370 2.760; H -0.419 -1.787 2.759; C -3.240 1.831 1.595; C -2.429 0.562 1.389; N -1.754 0.488 0.113; C -2.595 0.305 -1.054; C -2.811 1.567 -1.875; H -2.610 2.715 1.490; H -3.686 1.841 2.593; H -4.053 1.908 0.870; H -1.671 0.490 2.172; H -3.096 -0.306 1.523; H -2.169 -0.467 -1.706; H -3.565 -0.093 -0.728; H -3.458 1.367 -2.733; H -3.267 2.355 -1.276; H -1.858 1.943 -2.249"}}, {"species": "Ge(NHEt)(NEt2)3", "name": "tris(diethylamino)(ethylamino)germane", "formula": "C14H36GeN4", "spin": "singlet", "starts_relaxed": {"by the learned potential": 68, "by DFT, until clearly higher": 2}, "in_PBE0-D3(BJ)": {"bonds_to_the_centre": [{"ligand": "NHEt", "count": 1, "distances_Å": {"Ge–N": 1.833}, "bond_order": 0.83, "relaxed_force_constant_N_per_m": 313, "ligand's_intrinsic_charge_e": -0.33}, {"ligand": "NEt2", "count": 1, "distances_Å": {"Ge–N": 1.82}, "bond_order": 0.84, "relaxed_force_constant_N_per_m": 356, "ligand's_intrinsic_charge_e": -0.32}, {"ligand": "NEt2", "count": 2, "distances_Å": {"Ge–N": 1.83}, "bond_order": 0.83, "relaxed_force_constant_N_per_m": 331, "ligand's_intrinsic_charge_e": -0.32}], "angles_degrees": {"N–Ge–N": [104, 105, 106, 118, 119]}, "centre's_charge_e": {"intrinsic": 1.29, "Bader": 2.2}, "dipole_moment_D": 0.55, "highest_filled_level_eV": -5.7, "orbital_gap_eV": 5.45, "zero_point_energy_kJ_per_mol": 1315.8, "entropy_at_298_K_J_per_mol_K": 736, "strongest_harmonic_infrared_bands_[cm⁻¹,km/mol]": [[1046, 190], [1229, 129], [2982, 130], [3117, 226], [3126, 206]], "atoms_Å": "Ge 0.000 0.000 0.000; C -3.538 -1.748 1.297; C -2.643 -0.676 0.708; N -1.239 -0.972 0.938; H -3.302 -2.723 0.868; H -3.399 -1.816 2.380; H -4.591 -1.528 1.110; H -2.801 -0.621 -0.374; H -2.939 0.305 1.108; H -1.032 -1.021 1.926; C 3.625 -0.453 -0.684; C 2.802 0.293 0.358; N 1.599 -0.390 0.777; C 1.773 -1.525 1.654; C 1.914 -1.137 3.120; H 3.048 -0.597 -1.599; H 3.933 -1.436 -0.325; H 4.529 0.107 -0.934; H 3.431 0.500 1.234; H 2.519 1.270 -0.044; H 2.654 -2.105 1.348; H 0.924 -2.203 1.538; H 1.016 -0.622 3.470; H 2.760 -0.463 3.270; H 2.073 -2.017 3.748; C 0.624 -2.790 -2.046; C -0.581 -1.857 -2.034; N -0.285 -0.465 -1.747; C 0.430 0.250 -2.786; C -0.431 0.577 -3.995; H 1.363 -2.493 -2.792; H 0.314 -3.811 -2.278; H 1.116 -2.796 -1.071; H -1.289 -2.213 -1.283; H -1.099 -1.918 -2.997; H 1.316 -0.307 -3.123; H 0.810 1.181 -2.358; H 0.148 1.134 -4.736; H -1.292 1.182 -3.707; H -0.804 -0.325 -4.483; C -0.603 3.704 -1.525; C -1.132 2.489 -0.780; N -0.126 1.826 0.027; C 0.248 2.509 1.250; C -0.823 2.533 2.333; H -0.234 4.470 -0.841; H 0.218 3.423 -2.187; H -1.393 4.156 -2.130; H -1.518 1.766 -1.500; H -1.996 2.792 -0.170; H 0.545 3.537 1.012; H 1.140 2.022 1.650; H -1.735 3.026 1.995; H -1.084 1.517 2.639; H -0.466 3.069 3.215"}}, {"species": "C2H4", "name": "ethylene", "formula": "C2H4", "smiles": "C=C", "spin": "singlet"}], "run_times": ["search over shapes, conformers and spins, with the learned potential OrbMol-v2, 3 runs (6 to 61 atoms): 14 to 2,084 s each on 4 vCPUs (AMD EPYC).", "PBE0-D3(BJ) relaxations and vibrations, in the DFT code, 2 runs (55 to 61 atoms): 784 to 993 s each on 32 vCPUs (AMD EPYC).", "single points in four functionals, with PBE0's charges and bond orders, in the DFT code, 3 runs (55 to 61 atoms): 333 to 1,423 s each on 32 vCPUs (AMD EPYC, Intel Xeon).", "PBE0-D3(BJ) relaxations and vibrations, in the DFT code (6 atoms): 10 s on 4 vCPUs (AMD EPYC).", "single points in four functionals, with PBE0's charges and bond orders, in the DFT code (6 atoms): 17 s on 4 vCPUs (AMD EPYC).", "search for the saddle point, with the learned potential OrbMol-v2 (61 atoms): 4,730 s on 4 vCPUs (AMD EPYC).", "PBE0-D3(BJ) saddle search and vibrations, in the DFT code (61 atoms): 1,840 s on 32 vCPUs (Intel Xeon)."]}